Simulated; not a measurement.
{"formula": "LaPt2Sn", "space_group": "P6_3/mmc", "property": "electric field gradients and quadrupole couplings", "method": {"name": "r²SCAN", "program": "dft", "known_error": "These runs use's own PAW data, which differ from the ground state's."}, "notes": ["The gradients are for atoms at rest. Vzz is the tensor's principal value of largest size. A coupling is the size of eQVzz/h, for the isotope's tabulated quadrupole moment Q (Stone, IAEA, INDC(NDS)-0833, 2021).", "Spin–orbit coupling is left out, which can move the gradients at and beside Pt and Sn. In our tests it moved some heavy elements' by next to nothing, and Bi's in Bi₂Se₃ by over half.", "We haven't compared a gradient at Pt with measurement, so the known error doesn't cover it."], "caution": "Some of these results are doubtful; see the notes after them.", "values": {"sites": {"La": {"Vzz_1e21_V_per_m2": -7.66, "asymmetry": 0.0, "isotope": "139La", "quadrupole_coupling_size_MHz": 38.2, "highest_NQR_line_MHz": 8.18}, "Pt": {"Vzz_1e21_V_per_m2": 9.69, "asymmetry": 0.0, "Vzz_axis": "along c"}, "Sn": {"Vzz_1e21_V_per_m2": 11.9, "asymmetry": 0.0}}}, "structure": {"cell": {"a": 4.605, "c": 9.662}, "sites": [["La", "2c", "1/3", "2/3", 0.25], ["Pt", "4f", "1/3", "2/3", 0.5768], ["Sn", "2a", 0, 0, 0]], "relaxed_in": "r²SCAN", "starting_structure": "a calculated one from the Open Quantum Materials Database"}, "ground_state": {"method": "r²SCAN", "program": "dft", "energy_above_hull_meV_per_atom": 55, "magnetic_order": "none"}, "notes_on_the_results": {"notes": ["By Löwdin's projections in the DFT code, Pt's d orbitals hold 9.06 electrons, and dxy + dx²−y² − (dxz + dyz)/2 − dz² is −0.09, with z along the axis of Vzz. These counts move charge from anions to cations, so they compare only between sites with like neighbours, and to about 0.03 electron. A positive imbalance makes Vzz more positive, but uneven p orbitals, which aren't counted, often outweigh it.", "The gradient at Pt is what is left of large parts that cancel.", "At La and Sn, a coarser mesh of k-points may change the gradient by up to a quarter, or by 0.04 × 10²¹ V/m² where it is small."]}, "run_times": {"this_property": ["r²SCAN single point with electric field gradients (8 atoms, 2,916 k-points): 98 s on 4 vCPUs (Intel Xeon).", "r²SCAN single point with electric field gradients on a coarser k-mesh as a check (8 atoms, 1,372 k-points): 71 s on 4 vCPUs (Intel Xeon).", "r²SCAN single point (8 atoms, 605 k-points): 20 s on 4 vCPUs (Intel Xeon).", "Together these used 13 vCPU-minutes."]}}